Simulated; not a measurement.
{"formula": "Y3Au7Sn3", "space_group": "P6_3/m", "property": "plasma frequency and Fermi velocity", "method": {"name": "r²SCAN", "program": "The DFT code and BoltzTraP2 26.3.1", "known_error": "In our tests on 28 metals, its plasma frequencies missed the measured ones by 13% in the median and were mostly too high, most of all in the magnets Fe and FeSn, at 1.7 and 2.6 times the measured."}, "notes": ["BoltzTraP2 interpolated the bands from 2296 irreducible k-points. The sums over the Fermi surface are at 300 K, without spin–orbit coupling. The plasma frequency is Drude's, unscreened. All electrons are taken to have one mean free path λ, which isn't calculated. Correlations that make electrons heavier are left out."], "structure": {"cell": {"a": 8.191, "c": 9.514}, "sites": [["Y", "6h", 0.3215, 0.0207, 0.25], ["Au", "2c", "1/3", "2/3", 0.25], ["Au", "12i", 0.015, 0.6669, 0.0976], ["Sn", "2b", 0, 0, 0], ["Sn", "4f", "1/3", "2/3", 0.5409]], "relaxed_in": "r²SCAN", "starting_structure": "a measured one from the Crystallography Open Database"}, "values": {"plasma_frequency_eV": 3.67, "rms_fermi_velocity_1e5_m_per_s": 5.31, "resistivity_times_mean_free_path_1e-16_ohm_m2": 21.3, "lowest_plasma_frequency_eV": 3.46, "highest_plasma_frequency_eV": 3.77, "resistivity_times_mean_free_path_along_best_axis_1e-16_ohm_m2": 20.2, "resistivity_times_mean_free_path_along_worst_axis_1e-16_ohm_m2": 23.9}, "ground_state": {"method": "r²SCAN", "program": "dft", "energy_above_hull_meV_per_atom": 11, "magnetic_order": "none"}, "notes_on_the_results": {"notes": ["The plasma frequency is 3.77 eV in the ab plane and 3.46 along c, with a root mean square of 3.67. On their own k-mesh, these sums have 0.39 states per eV and atom at the Fermi level.", "The resistivity times λ is 20.2 × 10⁻¹⁶ Ω m² in the ab plane and 23.9 along c, with a harmonic mean of 21.3."]}, "run_times": {"this_property": ["r²SCAN single point with band energies, 16 runs (26 atoms, 100 k-points): from 19 s (bands at 24 k-points) to 2.7 min (bands at 320 k-points) on 16 vCPUs (AMD EPYC), summing to 27 min.", "BoltzTraP2, band interpolation and Boltzmann transport, 6 runs (26 atoms): from 5 s (8 bands, 24 irreducible k-points) to 57 s (12 bands, 2,296 irreducible k-points) on 4 vCPUs (AMD EPYC), summing to 1.7 min.", "Together these used 7.2 vCPU-hours."]}}